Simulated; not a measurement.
{"material": "bilayer La₂GeI₂", "family": "bilayers of layered halides, oxides and other crystals", "design": {"layer": "La2GeI2"}, "joint": "bilayer La₂GeI₂", "method": "Two layers in vacuum, at 0 K, with their atoms and lattice relaxed in r²SCAN+rVV10 (PAW, 500 eV, and 700 eV for the lattice). They are also pressed up to 1.2 Å closer and relaxed again, and the lower minimum is kept. Stiffnesses are those between the layers' centres of mass, with each plane of atoms free to move as a whole, and that for shear is the mean of two directions. The parted layers keep the joint's lattice. Where a crystal has two unlike gaps that alternate, only one is calculated. Band gaps are found on a k-mesh, where any spin–orbit shift is r²SCAN's, and any shift to HSE06 is interpolated from a mesh that may be coarser. Energies and forces have no spin–orbit coupling or dipole correction. No other stacking, magnetic order or charge-density wave is sought.", "check_against_measurements": {"summary": "The gap was compared with those of 43 bulk crystals (Crystallography Open Database), 36 of them with halogens outermost. On the 40 that gave a value it was 0.02 Å too wide on average, and 0.11 Å off in a change between two of them, against 1.0 Å for predicting none. Only three had gaps under 2 Å, which came out about 0.16 Å too narrow, and without them the error is 0.09 Å against 0.46. All but one had at most 8 atoms in a layer's cell, as only half of the list does. The comparison leaves out hydroxides, which are unchecked, and five layers with pnictogens outermost that had been compared earlier, one of which was 1.1 Å wider than its bulk crystal. The stiffnesses were compared with 13 crystals' each, nearly all from a bulk crystal's elastic constants or vibrations, which needn't be a bilayer's. A change in the shear stiffness was off by a factor of 2.3, against 2.7 for predicting none, and one in the normal stiffness by a factor of 2.6, which is no better than predicting none. Without that same pnictogen the factors are 1.5 and 1.9. The work of separation is unchecked.", "properties": {"gap between the layers": {"bar": "met", "least_change_taken_as_resolved": "0.35 Å"}}, "failed": {"normal stiffness": "an error in a change of 0.96 in the logarithm, against a bar of 0.25 and 0.88 for predicting no change"}}, "start": "The layers began as they lie in a measured crystal, of space group 164 (the Crystallography Open Database's entry 1535097; Mattausch et al., Zeitschrift für anorganische und allgemeine Chemie 631, 302, 2005). Their gap began at 3.38 Å. Once relaxed, they were pressed 1.2 Å closer and relaxed again, which led to the same energy, within 0.002 J/m².", "spins": "The calculation has no spin polarisation, since parallel spins didn't lower the energy of one layer, as it began, by over 5 meV a cell.", "k_mesh": [14, 14], "values": {"normal_stiffness_GPa_per_nm": 29.2, "breathing_mode_per_cm": 16.8, "breathing_mode_share_of_rigid_motion": 0.99, "shear_stiffness_GPa_per_nm": 7.4, "shear_modes_per_cm": [8.5, 8.5], "gap_between_outermost_nuclei_angstrom": 3.41, "nearest_atoms": "I–I", "nearest_distance_angstrom": 4.28, "work_of_separation_J_per_m2": 0.197, "rigid_pull_angstrom_and_J_per_m2": [[-0.3575, 0.0305], [-0.1775, 0.0063], [0.0025, 0.0], [0.1825, 0.0048], [0.3625, 0.0159], [0.5425, 0.0302], [0.7225, 0.0456], [0.9025, 0.0608], [1.0825, 0.075]], "one_layer_as_it_lies_in_the_joint": {"method": "HSE06 plus r²SCAN's spin–orbit shift", "band_gap_eV": 0.68}, "bilayer": {"method": "HSE06 plus r²SCAN's spin–orbit shift", "band_gap_eV": 0.64}}, "structure_before_relaxing": {"lattice_angstrom": [[4.451, 0.0, 0.0], [-2.2255, 3.8547, 0.0], [0.0, 0.0, 32.4]], "symbols": ["La", "La", "I", "Ge", "I", "La", "La", "I", "Ge", "I"], "positions_angstrom": [[0.0, 2.57, 12.447], [2.226, 1.285, 9.085], [2.226, 1.285, 14.509], [0.0, 0.0, 10.766], [0.0, 2.57, 7.023], [0.0, 2.57, 23.315], [2.226, 1.285, 19.953], [2.226, 1.285, 25.377], [0.0, 0.0, 21.634], [0.0, 2.57, 17.891]], "layer": [0, 0, 0, 0, 0, 1, 1, 1, 1, 1]}, "structure": {"lattice_angstrom": [[4.4713, 0.0, 0.0], [-2.2356, 3.8723, 0.0], [0.0, 0.0, 32.4]], "symbols": ["La", "La", "I", "Ge", "I", "La", "La", "I", "Ge", "I"], "positions_angstrom": [[0.0, 2.582, 12.436], [2.236, 1.291, 9.075], [2.236, 1.291, 14.494], [0.0, 0.0, 10.756], [0.0, 2.582, 7.013], [0.0, 2.582, 23.323], [2.236, 1.291, 19.961], [2.236, 1.291, 25.384], [0.0, 0.0, 21.642], [0.0, 2.582, 17.904]], "layer": [0, 0, 0, 0, 0, 1, 1, 1, 1, 1]}, "run_times": ["r²SCAN+rVV10 single points (5 atoms): 20 s on 4 vCPUs (AMD EPYC).", "r²SCAN+rVV10 single points (5 atoms): 20 s on 16 vCPUs (AMD EPYC).", "r²SCAN+rVV10 relaxation of the lattice in the DFT code, 2 runs (10 atoms): 109 to 178 s each on 16 vCPUs (Intel Xeon).", "r²SCAN+rVV10 relaxation (10 atoms): 11 s on 16 vCPUs (AMD EPYC).", "r²SCAN+rVV10 relaxation, 2 runs (5 atoms): 79 to 80 s each on 4 vCPUs (AMD EPYC).", "r²SCAN+rVV10 single points, 6 runs (10 atoms): 138 to 511 s each on 16 vCPUs (AMD EPYC).", "r²SCAN+rVV10 band edges, 4 runs (5 to 10 atoms): 6 to 18 s each on 16 vCPUs (AMD EPYC, Intel Xeon).", "r²SCAN spin–orbit band edges, 2 runs (5 to 10 atoms): 40 to 61 s each on 16 vCPUs (AMD EPYC, Intel Xeon).", "HSE06 band edges, 2 runs (5 to 10 atoms): 44 to 126 s each on 16 vCPUs (AMD EPYC, Intel Xeon)."]}